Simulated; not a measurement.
{"formula": "PbHo2S4", "space_group": "Pnma", "property": "phonon spectrum", "method": {"name": "harmonic phonons by finite displacements in r²SCAN", "program": "Our DFT code for the forces and phonopy 4.13 for the interpolation, with our own scripts for the force constants and sums", "known_error": "In our tests of r²SCAN on insulators without moments, the highest optical frequency at Γ, without any longitudinal shift, was typically 1.3% from the measured one (91 crystals) and the entropy at 298 K 1.2% (62), with nine in ten within about 6 and 4%, but one soft polar mode was 30% too low."}, "notes": ["The force constants are from frozen waves at 8 distinct wavevectors, on a superlattice that is at least 7 Å across.", "The LO–TO splitting is from Born charges and ε∞ found by perturbation theory in our DFT code with r²SCAN.", "The optical frequencies at Γ are without the shift of the longitudinal modes.", "On a superlattice under 10 Å across the displacements may be off by 5% or more, since it has few of the long waves on which they rest.", "The sums over the modes are given whether or not the crystal survives to each temperature, and leave out anharmonicity and thermal expansion.", "The sums also lack the part of the 4f electrons that are held in the core.", "An instability between the calculated wavevectors could be missed, as could a weak one to a uniform strain.", "The Debye temperature is that of a Debye spectrum with the same mean frequency, and can lie far from the usual one, which rests on the sound waves.", "The dispersion's lines are in the reciprocal axes of the conventional cell, and run from Γ up to the wave that doubles the primitive cell. A point with * is interpolated, which is least sure for the lowest branches, and can make a real mode imaginary. At ζ = 0 the longitudinal modes have their shift for that direction. On a superlattice under 10 Å across, a low mode with * can be off by half or more, as one was in our test of HfVGe.", "Wavevectors q are in the reciprocal axes of the conventional cell.", "The vibrations are calculated without spin–orbit coupling, which can shift them with such heavy atoms.", "Our tests of these vibrations against measurement had no crystal with a partly filled 4f shell in the core.", "The remaining notes are on the crystal's structure and ground state.", "Ho is calculated as trivalent, with its 4f electrons held in the core, so their moment and levels are left out. Its PAW file is pslibrary's, regenerated with an added f projector that was set by agreement with VASP.", "The gap in r²SCAN is usually too narrow, but the 4f levels that are left out, above all Pr's and Tb's, can really lie inside a wide gap, and make the real one narrower still.", "With spin–orbit coupling a gap in r²SCAN is usually too narrow, so it needn't be nearer the real one than the gap without.", "The ground state's values with spin–orbit coupling are our DFT code's without it, plus the changes that VASP finds in r²SCAN, since our DFT code can't add it with our PAW files that hold 4f electrons in the core."], "caution": "The crystal's structure or ground state is in some doubt; see the notes after the results.", "structure": {"cell": {"a": 12.013, "b": 3.957, "c": 14.354}, "sites": [["Pb", "4c", 0.2238, 0.25, 0.1627], ["Ho", "4c", 0.0615, 0.25, 0.3911], ["Ho", "4c", 0.0833, 0.25, 0.8991], ["S", "4c", 0.0873, 0.25, 0.5772], ["S", "4c", 0.2937, 0.25, 0.8292], ["S", "4c", 0.3727, 0.25, 0.5268], ["S", "4c", 0.4842, 0.25, 0.2879]], "relaxed_in": "r²SCAN", "starting_structure": "a calculated one from the Materials Project"}, "values": {"has_imaginary_modes": false, "highest_frequency_cm-1": 340, "optical_frequencies_at_gamma_cm-1": [14, 14, 15, 16, 33, 33, 37, 39, 43, 46, 47, 49, 51, 53, 53, 56, 57, 60, 64, 69, 70, 75, 84, 89, 93, 94, 104, 108, 111, 116, 116, 129, 130, 138, 140, 142, 146, 161, 162, 165, 176, 178, 179, 180, 191, 196, 197, 200, 201, 205, 208, 215, 215, 216, 217, 220, 221, 222, 227, 227, 230, 234, 235, 236, 236, 243, 249, 251, 251, 257, 272, 273, 276, 280, 295, 298, 299, 329, 330, 335, 336], "highest_longitudinal_frequency_at_gamma_cm-1": 340, "frequencies_at_zone_boundary_cm-1": {"q = (0, 0, 1/2)": [12, 12, 16, 16, 20, 20, 34, 34, 39, 39, 41, 41, 46, 46, 47, 47, 50, 50, 57, 57, 64, 64, 69, 69, 70, 70, 91, 91, 97, 97, 116, 116, 121, 121, 127, 127, 138, 138, 146, 146, 168, 168, 170, 170, 180, 180, 194, 194, 199, 199, 204, 204, 208, 208, 217, 217, 219, 219, 220, 220, 223, 223, 227, 227, 234, 234, 236, 236, 250, 250, 255, 255, 271, 271, 278, 278, 296, 296, 299, 299, 332, 332, 338, 338], "q = (1/2, 0, 0)": [13, 13, 15, 15, 22, 22, 29, 29, 34, 34, 50, 50, 51, 51, 51, 51, 55, 55, 63, 63, 65, 65, 68, 68, 70, 70, 90, 90, 104, 104, 108, 108, 112, 112, 129, 129, 140, 140, 156, 156, 166, 166, 171, 171, 180, 180, 180, 180, 194, 194, 204, 204, 215, 215, 218, 218, 221, 221, 221, 221, 227, 227, 233, 233, 234, 234, 236, 236, 244, 244, 248, 248, 274, 274, 276, 276, 296, 296, 302, 302, 330, 330, 336, 336], "q = (1/2, 0, 1/2)": [13, 13, 15, 15, 32, 32, 34, 34, 39, 39, 42, 42, 49, 49, 55, 55, 57, 57, 60, 60, 65, 65, 69, 69, 71, 71, 75, 75, 102, 102, 104, 104, 124, 124, 128, 128, 140, 140, 154, 154, 173, 173, 173, 173, 176, 176, 179, 179, 196, 196, 203, 203, 217, 217, 219, 219, 220, 220, 220, 220, 227, 227, 230, 230, 234, 234, 236, 236, 248, 248, 248, 248, 273, 273, 276, 276, 298, 298, 299, 299, 333, 333, 334, 334], "q = (0, 1/2, 0)": [26, 26, 30, 30, 32, 32, 35, 35, 60, 60, 64, 64, 66, 66, 70, 70, 73, 73, 74, 74, 81, 81, 90, 90, 90, 90, 94, 94, 128, 128, 131, 131, 136, 136, 140, 140, 144, 144, 149, 149, 151, 151, 155, 155, 201, 201, 202, 202, 206, 206, 209, 209, 216, 216, 226, 226, 228, 228, 230, 230, 235, 235, 239, 239, 242, 242, 242, 242, 258, 258, 262, 262, 263, 263, 268, 268, 284, 284, 292, 292, 306, 306, 307, 307], "q = (0, 1/2, 1/2)": [26, 26, 30, 30, 32, 32, 35, 35, 60, 60, 64, 64, 68, 68, 69, 69, 72, 72, 75, 75, 83, 83, 84, 84, 91, 91, 99, 99, 128, 128, 129, 129, 137, 137, 139, 139, 145, 145, 150, 150, 151, 151, 154, 154, 200, 200, 203, 203, 207, 207, 208, 208, 217, 217, 222, 222, 226, 226, 230, 230, 237, 237, 242, 242, 243, 243, 248, 248, 250, 250, 260, 260, 265, 265, 266, 266, 284, 284, 292, 292, 306, 306, 307, 307], "q = (1/2, 1/2, 0)": [27, 27, 27, 27, 34, 34, 34, 34, 62, 62, 62, 62, 70, 70, 70, 70, 73, 73, 73, 73, 84, 84, 84, 84, 93, 93, 93, 93, 129, 129, 129, 129, 140, 140, 140, 140, 147, 147, 147, 147, 153, 153, 153, 153, 200, 200, 200, 200, 210, 210, 210, 210, 218, 218, 218, 218, 230, 230, 230, 230, 236, 236, 236, 236, 245, 245, 245, 245, 257, 257, 257, 257, 265, 265, 265, 265, 289, 289, 289, 289, 307, 307, 307, 307], "q = (1/2, 1/2, 1/2)": [27, 27, 27, 27, 34, 34, 34, 34, 63, 63, 63, 63, 68, 68, 68, 68, 73, 73, 73, 73, 82, 82, 82, 82, 95, 95, 95, 95, 128, 128, 128, 128, 140, 140, 140, 140, 148, 148, 148, 148, 153, 153, 153, 153, 201, 201, 201, 201, 209, 209, 209, 209, 217, 217, 217, 217, 229, 229, 229, 229, 238, 238, 238, 238, 246, 246, 246, 246, 257, 257, 257, 257, 264, 264, 264, 264, 289, 289, 289, 289, 307, 307, 307, 307]}, "dispersion_cm-1": {"(ζ, 0, 0)": {"ζ = 0": [0, 0, 0, 14, 14, 15, 16, 33, 33, 37, 39, 46, 47, 49, 51, 53, 53, 56, 56, 60, 64, 69, 70, 71, 75, 84, 89, 93, 94, 104, 108, 111, 116, 117, 129, 130, 138, 142, 146, 159, 162, 163, 165, 176, 178, 179, 180, 191, 196, 200, 201, 205, 208, 215, 215, 216, 217, 220, 221, 222, 227, 227, 230, 234, 235, 236, 236, 237, 243, 249, 251, 251, 271, 272, 276, 280, 295, 296, 299, 304, 330, 330, 335, 336], "ζ = 1/4*": [10, 12, 14, 14, 16, 19, 24, 30, 36, 36, 37, 49, 49, 50, 51, 52, 53, 57, 58, 61, 64, 69, 70, 70, 72, 78, 86, 92, 99, 106, 109, 111, 113, 114, 129, 129, 139, 142, 149, 160, 163, 164, 167, 175, 176, 178, 180, 190, 193, 195, 202, 207, 214, 215, 215, 218, 218, 219, 221, 222, 225, 228, 232, 234, 235, 236, 236, 237, 242, 248, 249, 250, 272, 273, 275, 279, 296, 296, 300, 304, 330, 330, 335, 336], "ζ = 1/2": [13, 13, 15, 15, 22, 22, 29, 29, 34, 34, 50, 50, 51, 51, 51, 51, 55, 55, 63, 63, 65, 65, 68, 68, 70, 70, 90, 90, 104, 104, 108, 108, 112, 112, 129, 129, 140, 140, 156, 156, 166, 166, 171, 171, 180, 180, 180, 180, 194, 194, 204, 204, 215, 215, 218, 218, 221, 221, 221, 221, 227, 227, 233, 233, 234, 234, 236, 236, 244, 244, 248, 248, 274, 274, 276, 276, 296, 296, 302, 302, 330, 330, 336, 336]}, "(0, ζ, 0)": {"ζ = 0": [0, 0, 0, 14, 14, 16, 33, 33, 37, 38, 39, 43, 46, 47, 49, 51, 53, 54, 56, 57, 60, 64, 69, 70, 75, 84, 89, 93, 93, 104, 108, 111, 116, 116, 129, 130, 138, 139, 142, 146, 161, 162, 176, 178, 179, 180, 191, 195, 197, 200, 201, 204, 205, 215, 215, 216, 217, 220, 221, 222, 227, 227, 230, 234, 235, 235, 236, 243, 249, 251, 251, 257, 272, 273, 276, 280, 295, 299, 299, 299, 329, 330, 335, 336], "ζ = 1/4*": [27, 31, 32, 34, 37, 40, 40, 44, 48, 50, 51, 53, 56, 59, 63, 64, 65, 72, 76, 77, 80, 81, 93, 94, 97, 99, 100, 104, 111, 112, 113, 113, 118, 122, 124, 125, 137, 138, 138, 142, 160, 166, 166, 176, 195, 196, 201, 204, 206, 207, 207, 209, 216, 216, 217, 218, 224, 225, 225, 226, 229, 230, 239, 239, 240, 241, 244, 248, 250, 255, 260, 261, 263, 264, 265, 265, 278, 287, 288, 292, 315, 316, 316, 318], "ζ = 1/2": [26, 26, 30, 30, 32, 32, 35, 35, 60, 60, 64, 64, 66, 66, 70, 70, 73, 73, 74, 74, 81, 81, 90, 90, 90, 90, 94, 94, 128, 128, 131, 131, 136, 136, 140, 140, 144, 144, 149, 149, 151, 151, 155, 155, 201, 201, 202, 202, 206, 206, 209, 209, 216, 216, 226, 226, 228, 228, 230, 230, 235, 235, 239, 239, 242, 242, 242, 242, 258, 258, 262, 262, 263, 263, 268, 268, 284, 284, 292, 292, 306, 306, 307, 307]}, "(0, 0, ζ)": {"ζ = 0": [0, 0, 0, 14, 14, 15, 16, 33, 33, 38, 39, 43, 46, 47, 49, 51, 53, 54, 56, 57, 60, 64, 69, 70, 79, 84, 93, 93, 95, 104, 108, 112, 116, 116, 129, 130, 138, 139, 142, 146, 161, 165, 176, 178, 179, 180, 191, 196, 197, 200, 201, 205, 208, 213, 215, 215, 216, 217, 220, 221, 222, 227, 227, 231, 234, 235, 236, 236, 249, 251, 251, 257, 271, 273, 276, 280, 295, 299, 299, 299, 329, 335, 336, 340], "ζ = 1/4*": [10, 10, 13, 15, 16, 21, 23, 30, 36, 39, 40, 43, 46, 46, 47, 48, 51, 53, 56, 61, 62, 64, 69, 70, 74, 75, 90, 94, 97, 100, 112, 116, 116, 119, 129, 129, 138, 139, 144, 146, 163, 167, 173, 175, 179, 180, 193, 195, 198, 200, 201, 205, 206, 212, 216, 216, 217, 219, 220, 220, 222, 226, 227, 229, 234, 235, 236, 236, 250, 251, 253, 257, 271, 272, 277, 279, 295, 298, 299, 299, 330, 334, 336, 339], "ζ = 1/2": [12, 12, 16, 16, 20, 20, 34, 34, 39, 39, 41, 41, 46, 46, 47, 47, 50, 50, 57, 57, 64, 64, 69, 69, 70, 70, 91, 91, 97, 97, 116, 116, 121, 121, 127, 127, 138, 138, 146, 146, 168, 168, 170, 170, 180, 180, 194, 194, 199, 199, 204, 204, 208, 208, 217, 217, 219, 219, 220, 220, 223, 223, 227, 227, 234, 234, 236, 236, 250, 250, 255, 255, 271, 271, 278, 278, 296, 296, 299, 299, 332, 332, 338, 338]}}, "density_of_states": {"bin_width_cm-1": 20, "percent_of_modes": [1, 8, 7, 10, 6, 5, 7, 5, 3, 4, 10, 11, 8, 5, 5, 3, 2]}, "mean_frequency_cm-1": 163, "mean_frequency_by_element_cm-1": {"Pb": 48, "Ho": 104, "S": 220}, "debye_temperature_of_the_mean_frequency_K": 312, "widest_gap_cm-1": 0, "zero_point_energy_meV_per_atom": 30.2, "vibrational_free_energy_meV_per_atom": {"50 K": 29, "100 K": 24, "200 K": 1, "298 K": -32, "600 K": -177, "1000 K": -429}, "vibrational_entropy_J_per_K_mol_atoms": {"50 K": 6.2, "100 K": 14.7, "200 K": 28.0, "298 K": 37.0, "600 K": 53.9, "1000 K": 66.5}, "isochoric_heat_capacity_J_per_K_mol_atoms": {"50 K": 8.6, "100 K": 15.9, "200 K": 21.8, "298 K": 23.4, "600 K": 24.5, "1000 K": 24.8}, "isochoric_specific_heat_at_298_K_J_per_g_K": 0.246, "mean_on_site_force_constant_N_per_m": {"Pb": 39, "Ho": 134, "S": 99}, "rms_displacement_along_one_axis_at_298_K_Å": {"Pb": 0.167, "Ho": 0.093, "S": 0.096}, "rms_displacement_along_one_axis_at_0_K_Å": {"Pb": 0.046, "Ho": 0.035, "S": 0.053}, "rms_displacement_by_axis_at_298_K_Å": {"Pb": {"a": 0.169, "b": 0.179, "c": 0.151}, "Ho": {"a": 0.101, "b": 0.083, "c": 0.094}, "S": {"a": 0.099, "b": 0.092, "c": 0.097}}}, "ground_state": {"method": "r²SCAN", "program": "our DFT code", "energy_above_hull_meV_per_atom": 0, "magnetic_order_without_4f_moments": "none"}, "notes_on_the_results": {"notes": ["The zone's boundary is listed only where a wave doubles the cell. The softest mode there has 97% of its kinetic energy on Pb, and moves the atoms mostly along b. Pb moves furthest.", "The spectrum has no gap wider than 6 cm⁻¹.", "The remaining notes are on the crystal's structure and ground state.", "The ground state's band edges weren't searched for again with spin–orbit coupling, so its gap with that may be too wide."]}, "run_times": {"this_property": ["Our DFT code, r²SCAN single point (28 atoms, 32 k-points): 31 s on 4 vCPUs (AMD EPYC).", "Our DFT code, r²SCAN single point, 114 runs: from 17 s (28 atoms, 32 k-points) to 59 s (56 atoms, 16 k-points) on 16 vCPUs, summing to 65 min.", "Our DFT code, r²SCAN DFPT permittivity and Born charges with their ground state (28 atoms, 24 k-points, 160-point k-mesh for the field's response in a reduced basis): 11 min on 16 vCPUs (AMD EPYC).", "phonopy, phonon spectrum and thermal properties from given force constants (28 atoms): 5 s on 4 vCPUs (AMD EPYC).", "phonopy, phonon density of states from given force constants (28 atoms): 3 s on 4 vCPUs (AMD EPYC).", "phonopy, phonon dispersion from given force constants (28 atoms): 2 s on 4 vCPUs (AMD EPYC).", "Together these used 20 vCPU-hours."]}}